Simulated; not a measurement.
{"formula": "BaCuO2", "space_group": "Cmcm", "property": "Bader charges", "method": {"name": "r²SCAN, with Bader's analysis of the density", "program": "our DFT code", "known_error": "In our tests on over 100 crystals, our DFT code's and VASP's mean charges of an element differed by 0.01 e in the median, and by about 0.3 e at most, in perchlorates, where our DFT code's match a calculation with all the electrons."}, "notes": ["Sites are numbered by element in the order of the structure's list, and are given only where an element's atoms differ by 0.05 e or more.", "A Bader charge is not an oxidation state: in a salt it's usually smaller, and in an alloy it also counts how the atoms share the space.", "Our own script averages the atoms' charges, and gives any maximum of the density on a bond between two like atoms of a non-metal or metalloid to those atoms.", "The remaining notes are on the crystal's structure and ground state.", "r²SCAN can choose the wrong magnetic order, or give one to a crystal that really has none."], "caution": "The crystal's structure or ground state is in some doubt; see the notes after the results.", "structure": {"cell": {"a": 3.963, "b": 16.542, "c": 4.019}, "sites": [["Ba", "4c", 0, 0.1643, 0.25], ["Cu", "4c", 0, 0.4391, 0.25], ["O", "4c", 0, 0.3249, 0.25], ["O", "4c", 0, 0.5524, 0.25]], "relaxed_in": "r²SCAN", "starting_structure": "a calculated one from the Materials Project"}, "values": {"mean_charges_e": {"Ba": 1.53, "Cu": 1.0, "O": -1.26}, "charges_of_unlike_sites_e": {"O1": -1.34, "O2": -1.18}, "mean_basin_volumes_Å3": {"Ba": 23.9, "Cu": 13.2, "O": 14.4}}, "ground_state": {"method": "r²SCAN", "program": "our DFT code", "energy_above_hull_meV_per_atom": 0, "magnetic_order": "antiferromagnetic"}, "notes_on_the_results": {"notes": ["The remaining notes are on the crystal's structure and ground state.", "Without a U, the gap in r²SCAN of a compound with moments on an open d shell can be several times too narrow."]}, "run_times": {"this_property": ["Our DFT code, r²SCAN single point with Bader charges (16 atoms, 192 k-points, spin-polarised): 32 s on 16 vCPUs (Intel Xeon)."]}}